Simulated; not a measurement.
{"material": "NiGe on InP(110)", "family": "semiconductors under one contact", "design": {"semiconductor": "InP", "face": "(110)", "contact": "NiGe"}, "name": "NiGe on InP(110)", "semiconductor": "InP", "semiconductor_face": "(110)", "contact": "NiGe", "contact_structure": "MnP type", "contact_space_group": "Pnma", "spin": "none, so any magnetic order is left out", "terminating_element": null, "segregated_element": null, "method": "Periodic cells of alternating semiconductor and contact, each with two interfaces and its own orientation of the contact, which takes the strain. The learned potential PET-MAD chose each cell's endings and arrangement. Our DFT code then relaxed all but the semiconductor's middle in r²SCAN (PAW, 480 eV). A barrier joins r²SCAN's Fermi level to the bulk's HSE06 band edges through the electrostatic potential in that middle, with spin–orbit coupling in the valence edge. It and the interface energy are means of the cell's two interfaces. The interface energy is against the bulk semiconductor and the strained contact, whose strain energy is the learned potential's, at the chemical potentials given, which are in the middle of any range that is left free, and against the pure element for any added atoms. That with no reservoir has each cell at the potentials that favour it least, of those that the two crystals allow. A relaxation has settled once its forces are under 0.12 eV/Å and the next step promises under 0.03 eV, or once they are under 0.35 eV/Å and two steps have gained under 0.03 eV.", "check_against_measurements": {"summary": "The calculated electron barriers were compared with 84 published values, for cleanly laid metals and a few silicides on 16 semiconductors, and their difference between two semiconductors under one contact was 0.42 eV off (root mean square), or 0.38 eV without two partly finished cases. Diamond, SiC, GaN and ZnO were then set aside, as their barriers had been 0.6 to 1.2 eV off in separate checks of changing the contact, and on the other eleven it was 0.30 eV off, against 0.58 eV for predicting none, with barriers that were 0.16 eV too low on average, and nearly 0.4 eV on ZnS, ZnTe and CdTe. The difference between two contacts on one III–V crystal was worse than predicting none, and so was that between two nitrides or other such compounds on Si or Ge. On Ge, counting a later comparison, six of the seven contacts that were calculated under 0.35 eV measure 0.49 to 0.60. The ordered alloys, InAs, GaSb, AlSb, AlP, BP, BAs, BeTe, CdSe, the polar faces of CdS, compound contacts on any of these but Si and Ge, hole barriers, interface energies and the effect of changing the face are unchecked.", "properties": {"electron barrier": {"bar": "missed, with an error in a change of 0.42 eV, against a bar of 0.40 and 1.50 for predicting no change, once two partly finished cases are counted", "least_change_taken_as_resolved": "0.45 eV"}}, "failed": {"a barrier's change between two contacts on one III–V crystal": "an error in a change of 0.22 eV, against a bar of 0.40 and 0.17 for predicting no change", "a barrier's change between two nitrides or other such compounds on Si or Ge": "an error in a change of 0.36 eV, against a bar of 0.40 and 0.26 for predicting no change"}}, "notes": ["every interface is clean and at 0 K; the search lets the outer 3 to 4 Å of each crystal mix, which for a reactive metal can take up most or all of the contact, as that may be only 11 Å thick", "the search is short and can miss the lowest arrangement, and the barriers have no image lowering or band bending", "the k-mesh is shifted to leave out the zone's centre, so states at a band's very edge aren't sampled; a negative barrier means that the Fermi level lies in the band, and its size is rough", "VASP supplied the band edges' small steps from the k-mesh to the true extrema, and the spin–orbit shift"], "electron_barrier_eV": 0.25, "hole_barrier_eV": 1.08, "hse06_band_gap_eV": 1.34, "interface_energy_J_per_m2": 0.87, "interface_energy_with_no_reservoir_J_per_m2": 1.1, "values_are": "means over the cells", "cells_without_a_result": 0, "barrier_standard_error_eV": 0.08, "barrier_standard_error_is": "from the 0.14 eV by which such a contact's cells usually scatter", "chemical_potentials_against_the_elements_eV": {"In": -0.38, "P": -0.38, "Ni": -0.26, "Ge": -0.26}, "cells": [{"contact_face": "(100)", "contact_strains_percent": [1.7, -3.2], "area_angstrom2": 98.6, "formula": "Ge50In56Ni60P57", "electron_barrier_eV": 0.18, "hole_barrier_eV": 1.16, "interface_energy_J_per_m2": 0.75, "k_mesh": [4, 2, 1], "largest_force_eV_per_angstrom": 0.07, "relaxation_settled": true, "thickest_mixed_layer_angstrom": 0.0, "contact_atoms": 110, "contact_atoms_over_3.6_angstrom_from_the_semiconductors": 71, "structure_from_the_learned_potential": {"lattice_angstrom": [[0.0, 5.904, 0.0], [-16.698, 0.0, 0.0], [-7.543, -0.325, 43.775]], "species": ["Ni", "Ni", "Ni", "Ni", "Ni", "Ni", "Ni", "Ni", "Ni", "Ni", "Ge", "Ge", "Ge", "Ge", "Ge", "Ge", "Ge", "Ge", "Ge", "Ge", "Ni", "Ni", "Ni", "Ni", "Ni", "Ni", "Ni", "Ni", "Ni", "Ni", "P", "P", "P", "In", "P", "In", "In", "In", "In", "In", "P", "P", "In", "In", "P", "P", "P", "P", "In", "In", "P", "P", "In", "In", "In", "In", "P", "P", "P", "P", "In", "In", "In", "In", "In", "In", "P", "P", "P", "P", "In", "In", "In", "In", "P", "P", "P", "P", "In", "In", "In", "In", "P", "P", "P", "P", "In", "In", "In", "In", "P", "P", "P", "P", "In", "In", "In", "In", "P", "P", "P", "P", "In", "In", "In", "In", "P", "P", "P", "P", "In", "P", "P", "In", "In", "P", "P", "In", "In", "In", "P", "P", "P", "In", "In", "P", "P", "P", "In", "In", "In", "P", "P", "In", "In", "In", "In", "In", "P", "P", "P", "P", "P", "Ni", "Ni", "Ni", "Ni", "Ni", "Ni", "Ni", "Ni", "Ni", "Ni", "Ge", "Ge", "Ge", "Ge", "Ge", "Ge", "Ge", "Ge", "Ge", "Ge", "Ni", "Ni", "Ni", "Ni", "Ni", "Ni", "Ni", "Ni", "Ni", "Ni", "Ge", "Ge", "Ge", "Ge", "Ge", "Ge", "Ge", "Ge", "Ge", "Ge", "Ni", "Ni", "Ni", "Ni", "Ni", "Ni", "Ni", "Ni", "Ni", "Ni", "Ge", "Ge", "Ge", "Ge", "Ge", "Ge", "Ge", "Ge", "Ge", "Ge", "Ni", "Ni", "Ni", "Ni", "Ni", "Ni", "Ni", "Ni", "Ni", "Ni", "Ge", "Ge", "Ge", "Ge", "Ge", "Ge", "Ge", "Ge", "Ge", "Ge"], "cartesian_positions_angstrom": [[-11.27, 3.068, -17.964], [-1.221, 3.047, -17.898], [-4.56, 3.031, -17.798], [-7.857, 3.042, -17.838], [-14.628, 3.009, -17.888], [-9.57, 0.769, -17.843], [-2.875, 0.786, -17.783], [-12.971, 0.784, -17.867], [-16.266, 0.794, -17.83], [-6.2, 0.742, -17.704], [-12.969, 4.393, -16.989], [-2.868, 4.407, -16.881], [-9.595, 4.394, -16.943], [-16.236, 4.404, -16.937], [-6.223, 4.338, -16.728], [-11.294, 1.53, -16.197], [-4.519, 1.439, -16.044], [-1.176, 1.537, -16.098], [-7.947, 1.437, -16.098], [-14.587, 1.444, -16.094], [-11.281, 3.826, -15.399], [-1.202, 3.838, -15.329], [-12.814, 0.045, -15.322], [-16.329, 0.054, -15.267], [-2.78, 0.076, -15.195], [-9.698, 0.074, -15.261], [-4.395, 3.704, -15.166], [-8.086, 3.702, -15.206], [-14.569, 4.113, -15.194], [-6.248, 0.046, -15.062], [-8.091, 5.411, -13.905], [-4.42, 5.418, -13.876], [-12.667, 4.359, -13.812], [-6.258, 2.516, -13.772], [-16.49, 4.363, -13.767], [-2.6, 2.429, -13.739], [-9.909, 2.414, -13.794], [-14.627, 2.353, -13.486], [-12.442, 5.758, -11.636], [-0.045, 5.764, -11.602], [-2.071, 1.453, -11.454], [-10.426, 1.462, -11.488], [-8.28, 0.069, -11.4], [-4.23, 0.072, -11.377], [-6.254, 1.629, -11.364], [-14.587, 1.245, -11.307], [-12.505, 4.412, -9.441], [0.007, 4.406, -9.423], [-10.446, 2.937, -9.399], [-2.061, 2.942, -9.382], [-8.368, 4.44, -9.379], [-4.144, 4.433, -9.367], [-14.596, 2.946, -9.375], [-6.26, 3.037, -9.288], [-12.522, 5.884, -7.322], [0.012, 5.889, -7.315], [-10.444, 1.475, -7.313], [-2.069, 1.471, -7.305], [-14.602, 1.464, -7.304], [-6.259, 1.466, -7.291], [-8.364, 5.918, -7.282], [-4.156, 5.921, -7.278], [-10.436, 2.952, -5.218], [-6.262, 2.952, -5.218], [-2.087, 2.952, -5.218], [-14.611, 2.952, -5.218], [-12.524, 4.428, -5.218], [-8.349, 4.428, -5.218], [-4.174, 4.428, -5.218], [0.0, 4.428, -5.218], [-8.349, 0.0, -3.131], [-4.174, 0.0, -3.131], [0.0, 0.0, -3.131], [-12.524, 0.0, -3.131], [-10.436, 1.476, -3.131], [-6.262, 1.476, -3.131], [-2.087, 1.476, -3.131], [-14.611, 1.476, -3.131], [-6.262, 2.952, -1.044], [-2.087, 2.952, -1.044], [-14.611, 2.952, -1.044], [-10.436, 2.952, -1.044], [-8.349, 4.428, -1.044], [-4.174, 4.428, -1.044], [0.0, 4.428, -1.044], [-12.524, 4.428, -1.044], [-4.174, 0.0, 1.044], [0.0, 0.0, 1.044], [-12.524, 0.0, 1.044], [-8.349, 0.0, 1.044], [-6.262, 1.476, 1.044], [-2.087, 1.476, 1.044], [-14.611, 1.476, 1.044], [-10.436, 1.476, 1.044], [-2.087, 2.952, 3.131], [-14.611, 2.952, 3.131], [-10.436, 2.952, 3.131], [-6.262, 2.952, 3.131], [-4.174, 4.428, 3.131], [0.0, 4.428, 3.131], [-12.524, 4.428, 3.131], [-8.349, 4.428, 3.131], [0.0, 0.0, 5.218], [-12.524, 0.0, 5.218], [-8.349, 0.0, 5.218], [-4.174, 0.0, 5.218], [-2.087, 1.476, 5.218], [-14.611, 1.476, 5.218], [-10.436, 1.476, 5.218], [-6.262, 1.476, 5.218], [-10.441, 2.974, 7.262], [-12.543, 4.403, 7.272], [-8.338, 4.404, 7.273], [-6.234, 2.959, 7.293], [-14.652, 2.96, 7.291], [-4.156, 4.437, 7.335], [-0.03, 4.438, 7.335], [-2.094, 2.922, 7.345], [-12.529, 0.017, 9.299], [-8.363, 0.016, 9.303], [-10.445, 1.454, 9.311], [-6.273, 1.446, 9.368], [-14.62, 1.442, 9.362], [-4.184, 5.896, 9.445], [-0.015, 5.895, 9.446], [-2.099, 1.472, 9.501], [-12.489, 4.42, 11.325], [-8.403, 4.422, 11.332], [-10.446, 2.906, 11.368], [-6.355, 2.89, 11.446], [-14.541, 2.889, 11.436], [-16.637, 4.369, 11.486], [-4.266, 4.382, 11.495], [-2.11, 2.904, 11.651], [-12.268, 5.189, 13.72], [-8.622, 5.187, 13.729], [-15.942, 5.195, 13.799], [-4.952, 5.203, 13.817], [-0.711, 1.838, 13.831], [-3.478, 1.85, 13.848], [-10.443, 2.19, 13.847], [-6.786, 2.188, 13.916], [-14.105, 2.192, 13.905], [-12.25, 2.704, 15.037], [-8.641, 2.706, 15.045], [-15.863, 2.712, 15.176], [-5.034, 2.712, 15.193], [-10.447, 0.453, 15.13], [-6.877, 0.452, 15.201], [-14.016, 0.452, 15.185], [-2.078, 2.622, 15.413], [-3.49, 0.507, 15.538], [-0.68, 0.508, 15.534], [-13.961, 4.075, 16.016], [-6.93, 4.074, 16.039], [-10.448, 4.052, 15.971], [-3.593, 4.199, 16.301], [-0.579, 4.207, 16.297], [-8.714, 1.078, 16.724], [-12.188, 1.078, 16.716], [-5.339, 1.142, 16.915], [-15.539, 1.152, 16.905], [-2.082, 1.174, 17.245], [-12.164, 3.382, 17.646], [-8.744, 3.381, 17.654], [-5.397, 3.407, 17.824], [-15.473, 3.411, 17.816], [-10.455, 5.676, 17.715], [-7.055, 5.674, 17.808], [-13.842, 5.666, 17.798], [-2.075, 3.417, 18.03], [-3.779, 5.697, 18.078], [-0.38, 5.696, 18.076], [-3.801, 2.117, 19.059], [-7.133, 2.076, 18.832], [-10.458, 2.07, 18.722], [-13.761, 2.064, 18.828], [-0.351, 2.109, 19.06], [-2.071, 5.042, 19.671], [-5.502, 5.006, 19.551], [-8.81, 4.994, 19.366], [-12.105, 4.985, 19.366], [-15.37, 4.988, 19.562], [-2.066, 2.771, 20.621], [-5.536, 2.756, 20.542], [-8.848, 2.73, 20.435], [-12.077, 2.726, 20.443], [-15.329, 2.74, 20.574], [-3.808, 0.424, 20.65], [-7.207, 0.456, 20.514], [-10.467, 0.461, 20.441], [-13.69, 0.459, 20.526], [-0.332, 0.426, 20.667], [-3.806, 4.047, 21.627], [-7.214, 4.083, 21.542], [-10.466, 4.106, 21.513], [-13.681, 4.098, 21.574], [-0.337, 4.049, 21.661], [-2.069, 1.096, 22.224], [-5.523, 1.112, 22.179], [-8.857, 1.141, 22.149], [-12.074, 1.157, 22.173], [-15.34, 1.116, 22.238], [-2.079, 3.379, 23.215], [-5.516, 3.392, 23.181], [-8.842, 3.407, 23.197], [-12.08, 3.41, 23.24], [-15.332, 3.394, 23.251], [-3.808, 5.717, 23.242], [-7.198, 5.69, 23.21], [-10.479, 5.672, 23.238], [-13.682, 5.677, 23.282], [-0.342, 5.714, 23.284], [-3.81, 2.075, 24.225], [-7.159, 2.046, 24.23], [-10.458, 2.038, 24.29], [-13.716, 2.018, 24.335], [-0.364, 2.082, 24.276], [-2.1, 5.072, 24.82], [-5.489, 5.04, 24.813], [-8.798, 5.038, 24.871], [-12.089, 5.002, 24.957], [-15.383, 5.023, 24.921]]}, "structure_relaxed_in_r2scan": {"lattice_angstrom": [[0.0, 5.904, 0.0], [-16.698, 0.0, 0.0], [-7.543, -0.331, 43.805]], "species": ["Ni", "Ni", "Ni", "Ni", "Ni", "Ni", "Ni", "Ni", "Ni", "Ni", "Ge", "Ge", "Ge", "Ge", "Ge", "Ge", "Ge", "Ge", "Ge", "Ge", "Ni", "Ni", "Ni", "Ni", "Ni", "Ni", "Ni", "Ni", "Ni", "Ni", "P", "P", "P", "In", "P", "In", "In", "In", "In", "In", "P", "P", "In", "In", "P", "P", "P", "P", "In", "In", "P", "P", "In", "In", "In", "In", "P", "P", "P", "P", "In", "In", "In", "In", "In", "In", "P", "P", "P", "P", "In", "In", "In", "In", "P", "P", "P", "P", "In", "In", "In", "In", "P", "P", "P", "P", "In", "In", "In", "In", "P", "P", "P", "P", "In", "In", "In", "In", "P", "P", "P", "P", "In", "In", "In", "In", "P", "P", "P", "P", "In", "P", "P", "In", "In", "P", "P", "In", "In", "In", "P", "P", "P", "In", "In", "P", "P", "P", "In", "In", "In", "P", "P", "In", "In", "In", "In", "In", "P", "P", "P", "P", "P", "Ni", "Ni", "Ni", "Ni", "Ni", "Ni", "Ni", "Ni", "Ni", "Ni", "Ge", "Ge", "Ge", "Ge", "Ge", "Ge", "Ge", "Ge", "Ge", "Ge", "Ni", "Ni", "Ni", "Ni", "Ni", "Ni", "Ni", "Ni", "Ni", "Ni", "Ge", "Ge", "Ge", "Ge", "Ge", "Ge", "Ge", "Ge", "Ge", "Ge", "Ni", "Ni", "Ni", "Ni", "Ni", "Ni", "Ni", "Ni", "Ni", "Ni", "Ge", "Ge", "Ge", "Ge", "Ge", "Ge", "Ge", "Ge", "Ge", "Ge", "Ni", "Ni", "Ni", "Ni", "Ni", "Ni", "Ni", "Ni", "Ni", "Ni", "Ge", "Ge", "Ge", "Ge", "Ge", "Ge", "Ge", "Ge", "Ge", "Ge"], "cartesian_positions_angstrom": [[-11.266, 3.071, -17.966], [-1.218, 3.051, -17.888], [-4.586, 3.01, -17.771], [-7.825, 3.024, -17.828], [-14.642, 3.019, -17.902], [-9.553, 0.778, -17.851], [-2.892, 0.794, -17.764], [-12.975, 0.787, -17.896], [-16.28, 0.8, -17.846], [-6.191, 0.763, -17.71], [-12.98, 4.399, -16.992], [-2.884, 4.411, -16.876], [-9.578, 4.399, -16.96], [-16.23, 4.423, -16.924], [-6.221, 4.369, -16.745], [-11.288, 1.538, -16.201], [-4.53, 1.44, -15.993], [-1.187, 1.547, -16.09], [-7.936, 1.437, -16.062], [-14.591, 1.417, -16.131], [-11.278, 3.83, -15.416], [-1.208, 3.848, -15.323], [-12.822, 0.068, -15.351], [-16.328, 0.084, -15.268], [-2.802, 0.08, -15.185], [-9.683, 0.079, -15.279], [-4.409, 3.715, -15.164], [-8.078, 3.712, -15.219], [-14.575, 4.153, -15.148], [-6.249, 0.032, -15.05], [-8.105, 5.386, -13.89], [-4.42, 5.392, -13.844], [-12.664, 4.391, -13.843], [-6.264, 2.528, -13.779], [-16.493, 4.389, -13.781], [-2.637, 2.43, -13.748], [-9.876, 2.416, -13.82], [-14.647, 2.288, -13.56], [-12.437, 5.759, -11.653], [-0.05, 5.769, -11.608], [-2.09, 1.453, -11.46], [-10.412, 1.464, -11.508], [-8.28, 0.057, -11.387], [-4.238, 0.065, -11.353], [-6.261, 1.621, -11.371], [-14.59, 1.249, -11.338], [-12.507, 4.416, -9.445], [0.005, 4.407, -9.423], [-10.448, 2.931, -9.413], [-2.064, 2.937, -9.388], [-8.372, 4.432, -9.366], [-4.149, 4.425, -9.35], [-14.596, 2.946, -9.405], [-6.264, 3.027, -9.295], [-12.523, 5.886, -7.333], [0.014, 5.89, -7.325], [-10.449, 1.479, -7.31], [-2.068, 1.473, -7.299], [-14.603, 1.473, -7.31], [-6.262, 1.466, -7.284], [-8.367, 5.918, -7.29], [-4.156, 5.921, -7.285], [-10.436, 2.952, -5.218], [-6.262, 2.952, -5.218], [-2.087, 2.952, -5.218], [-14.611, 2.952, -5.218], [-12.524, 4.428, -5.218], [-8.349, 4.428, -5.218], [-4.174, 4.428, -5.218], [0.0, 4.428, -5.218], [-8.349, 0.0, -3.131], [-4.174, 0.0, -3.131], [0.0, 0.0, -3.131], [-12.524, 0.0, -3.131], [-10.436, 1.476, -3.131], [-6.262, 1.476, -3.131], [-2.087, 1.476, -3.131], [-14.611, 1.476, -3.131], [-6.262, 2.952, -1.044], [-2.087, 2.952, -1.044], [-14.611, 2.952, -1.044], [-10.436, 2.952, -1.044], [-8.349, 4.428, -1.044], [-4.174, 4.428, -1.044], [0.0, 4.428, -1.044], [-12.524, 4.428, -1.044], [-4.174, 0.0, 1.044], [0.0, 0.0, 1.044], [-12.524, 0.0, 1.044], [-8.349, 0.0, 1.044], [-6.262, 1.476, 1.044], [-2.087, 1.476, 1.044], [-14.611, 1.476, 1.044], [-10.436, 1.476, 1.044], [-2.087, 2.952, 3.131], [-14.611, 2.952, 3.131], [-10.436, 2.952, 3.131], [-6.262, 2.952, 3.131], [-4.174, 4.428, 3.131], [0.0, 4.428, 3.131], [-12.524, 4.428, 3.131], [-8.349, 4.428, 3.131], [0.0, 0.0, 5.218], [-12.524, 0.0, 5.218], [-8.349, 0.0, 5.218], [-4.174, 0.0, 5.218], [-2.087, 1.476, 5.218], [-14.611, 1.476, 5.218], [-10.436, 1.476, 5.218], [-6.262, 1.476, 5.218], [-10.438, 2.972, 7.27], [-12.541, 4.402, 7.265], [-8.337, 4.404, 7.268], [-6.231, 2.959, 7.302], [-14.65, 2.961, 7.299], [-4.155, 4.443, 7.338], [-0.03, 4.442, 7.335], [-2.093, 2.922, 7.357], [-12.52, 0.009, 9.304], [-8.361, 0.008, 9.31], [-10.44, 1.449, 9.302], [-6.271, 1.438, 9.359], [-14.613, 1.434, 9.348], [-4.178, 5.891, 9.47], [-0.014, 5.894, 9.463], [-2.097, 1.482, 9.51], [-12.484, 4.424, 11.333], [-8.4, 4.429, 11.347], [-10.441, 2.907, 11.357], [-6.362, 2.886, 11.431], [-14.526, 2.884, 11.414], [-16.622, 4.363, 11.503], [-4.271, 4.37, 11.524], [-2.101, 2.905, 11.688], [-12.278, 5.188, 13.741], [-8.611, 5.186, 13.76], [-15.931, 5.187, 13.815], [-4.955, 5.19, 13.847], [-0.703, 1.86, 13.839], [-3.498, 1.869, 13.864], [-10.438, 2.157, 13.827], [-6.801, 2.144, 13.891], [-14.087, 2.152, 13.871], [-12.244, 2.713, 15.016], [-8.642, 2.714, 15.034], [-15.796, 2.698, 15.178], [-5.108, 2.702, 15.213], [-10.45, 0.452, 15.128], [-6.864, 0.459, 15.222], [-14.033, 0.458, 15.189], [-2.08, 2.608, 15.418], [-3.506, 0.514, 15.545], [-0.66, 0.517, 15.531], [-13.959, 4.068, 15.992], [-6.937, 4.07, 16.031], [-10.451, 4.049, 15.915], [-3.596, 4.189, 16.256], [-0.578, 4.201, 16.237], [-8.728, 1.097, 16.724], [-12.185, 1.099, 16.709], [-5.334, 1.142, 16.932], [-15.537, 1.155, 16.912], [-2.074, 1.169, 17.24], [-12.158, 3.396, 17.627], [-8.763, 3.394, 17.638], [-5.385, 3.416, 17.838], [-15.491, 3.424, 17.82], [-10.46, 5.657, 17.677], [-7.069, 5.669, 17.794], [-13.831, 5.654, 17.766], [-2.065, 3.425, 18.032], [-3.761, 5.676, 18.063], [-0.385, 5.673, 18.058], [-3.8, 2.133, 19.064], [-7.149, 2.095, 18.822], [-10.465, 2.081, 18.71], [-13.747, 2.075, 18.818], [-0.345, 2.121, 19.069], [-2.064, 5.052, 19.689], [-5.509, 5.024, 19.548], [-8.824, 5.009, 19.35], [-12.103, 4.998, 19.342], [-15.348, 5.003, 19.553], [-2.07, 2.766, 20.636], [-5.562, 2.756, 20.542], [-8.856, 2.736, 20.444], [-12.072, 2.734, 20.457], [-15.298, 2.738, 20.579], [-3.821, 0.43, 20.642], [-7.222, 0.468, 20.513], [-10.482, 0.48, 20.444], [-13.668, 0.472, 20.541], [-0.307, 0.426, 20.657], [-3.812, 4.037, 21.636], [-7.233, 4.089, 21.55], [-10.465, 4.124, 21.502], [-13.669, 4.105, 21.579], [-0.327, 4.038, 21.661], [-2.063, 1.084, 22.229], [-5.534, 1.104, 22.191], [-8.87, 1.152, 22.154], [-12.058, 1.169, 22.19], [-15.328, 1.116, 22.252], [-2.065, 3.385, 23.247], [-5.533, 3.394, 23.196], [-8.882, 3.417, 23.22], [-12.044, 3.427, 23.23], [-15.328, 3.403, 23.262], [-3.804, 5.716, 23.251], [-7.233, 5.696, 23.225], [-10.468, 5.677, 23.252], [-13.659, 5.685, 23.282], [-0.34, 5.709, 23.291], [-3.808, 2.088, 24.231], [-7.182, 2.059, 24.242], [-10.472, 2.043, 24.342], [-13.7, 2.038, 24.346], [-0.35, 2.089, 24.296], [-2.092, 5.078, 24.851], [-5.501, 5.052, 24.814], [-8.813, 5.037, 24.917], [-12.087, 5.0, 24.974], [-15.363, 5.039, 24.927]]}}, {"contact_face": "(110)", "contact_strains_percent": [1.7, -1.1], "area_angstrom2": 73.9, "formula": "Ge31In39Ni37P39", "electron_barrier_eV": 0.31, "hole_barrier_eV": 1.03, "interface_energy_J_per_m2": 0.9, "rough_electron_barriers_at_the_semiconductors_upper_and_lower_faces_from_the_field_in_its_middle_eV": [0.24, 0.37], "k_mesh": [4, 2, 1], "largest_force_eV_per_angstrom": 0.077, "relaxation_settled": true, "thickest_mixed_layer_angstrom": 0.7, "contact_atoms": 68, "contact_atoms_over_3.6_angstrom_from_the_semiconductors": 38, "structure_from_the_learned_potential": {"lattice_angstrom": [[0.0, 5.904, 0.0], [-12.523, 0.0, 0.0], [0.987, -2.515, 38.799]], "species": ["Ni", "Ni", "Ni", "Ni", "Ge", "Ge", "Ge", "Ge", "Ni", "Ni", "Ni", "Ni", "Ge", "Ge", "P", "Ni", "Ge", "Ni", "Ni", "Ni", "P", "In", "In", "P", "In", "In", "In", "P", "In", "P", "P", "P", "P", "In", "P", "In", "In", "In", "In", "P", "In", "P", "P", "In", "In", "In", "P", "P", "P", "In", "In", "In", "P", "P", "P", "In", "In", "In", "P", "P", "P", "In", "In", "In", "P", "P", "P", "In", "In", "In", "P", "P", "P", "In", "In", "In", "P", "P", "P", "P", "In", "In", "In", "P", "P", "In", "P", "P", "P", "In", "In", "In", "P", "In", "In", "P", "Ni", "P", "Ni", "Ni", "Ni", "Ni", "Ge", "Ge", "Ge", "Ge", "Ni", "Ni", "Ni", "Ni", "Ge", "Ge", "Ge", "Ge", "Ni", "Ni", "Ni", "Ni", "Ge", "Ge", "Ge", "Ge", "Ni", "Ni", "Ni", "Ni", "Ge", "Ge", "Ge", "Ge", "Ni", "Ni", "Ni", "Ni", "Ge", "Ge", "Ge", "Ge", "Ni", "Ni", "Ni", "Ni", "Ge", "Ge", "Ge", "Ge"], "cartesian_positions_angstrom": [[-3.857, 2.392, -17.4], [-10.102, 2.45, -17.371], [-0.781, 5.401, -17.11], [-6.979, 5.432, -17.187], [-7.846, 3.18, -16.818], [-1.733, 3.084, -16.683], [-5.128, 4.079, -16.536], [-11.408, 4.076, -16.396], [-6.067, 1.853, -15.991], [-12.317, 1.72, -15.845], [-9.22, 4.838, -15.895], [-2.883, 5.021, -15.485], [-10.068, 1.164, -15.359], [-3.896, 1.294, -15.29], [-0.891, 0.131, -14.871], [-0.628, 3.893, -14.863], [-7.538, 0.379, -14.887], [-5.359, 5.489, -14.774], [-8.422, 2.617, -14.618], [-11.257, 5.375, -14.255], [-9.107, 4.499, -13.682], [-6.097, 2.986, -13.585], [-2.229, 2.441, -13.543], [-3.945, 4.48, -13.467], [-11.312, 2.886, -13.339], [-12.413, 5.706, -11.708], [-8.369, 0.088, -11.606], [-6.217, 1.498, -11.472], [-4.128, 5.908, -11.36], [-10.509, 1.499, -11.383], [-1.967, 1.317, -11.319], [-8.352, 4.48, -9.475], [0.011, 4.427, -9.452], [-6.296, 2.959, -9.382], [-4.171, 4.368, -9.341], [-2.044, 2.94, -9.35], [-10.428, 2.988, -9.326], [0.008, 5.898, -7.329], [-8.34, 5.89, -7.32], [-6.268, 1.475, -7.307], [-4.179, 5.903, -7.293], [-10.421, 1.466, -7.29], [-2.081, 1.457, -7.284], [-10.436, 2.952, -5.218], [-6.262, 2.952, -5.218], [-2.087, 2.952, -5.218], [0.0, 4.428, -5.218], [-8.349, 4.428, -5.218], [-4.174, 4.428, -5.218], [-8.349, 0.0, -3.131], [-4.174, 0.0, -3.131], [0.0, 0.0, -3.131], [-10.436, 1.476, -3.131], [-6.262, 1.476, -3.131], [-2.087, 1.476, -3.131], [-6.262, 2.952, -1.044], [-2.087, 2.952, -1.044], [-10.436, 2.952, -1.044], [-8.349, 4.428, -1.044], [-4.174, 4.428, -1.044], [0.0, 4.428, -1.044], [-4.174, 0.0, 1.044], [0.0, 0.0, 1.044], [-8.349, 0.0, 1.044], [-6.262, 1.476, 1.044], [-2.087, 1.476, 1.044], [-10.436, 1.476, 1.044], [-2.087, 2.952, 3.131], [-10.436, 2.952, 3.131], [-6.262, 2.952, 3.131], [-4.174, 4.428, 3.131], [0.0, 4.428, 3.131], [-8.349, 4.428, 3.131], [0.0, 0.0, 5.218], [-8.349, 0.0, 5.218], [-4.174, 0.0, 5.218], [-2.087, 1.476, 5.218], [-10.436, 1.476, 5.218], [-6.262, 1.476, 5.218], [-8.359, 4.315, 7.18], [-10.523, 2.98, 7.239], [-6.182, 2.989, 7.261], [-2.104, 2.929, 7.353], [-0.044, 4.469, 7.382], [-4.136, 4.487, 7.406], [-8.354, 0.001, 9.098], [-6.262, 1.419, 9.25], [-10.442, 1.456, 9.255], [-2.106, 1.468, 9.493], [-0.01, 5.883, 9.548], [-4.211, 5.827, 9.651], [-10.041, 2.938, 11.26], [-8.231, 4.782, 11.348], [-6.858, 2.5, 11.433], [-1.935, 2.713, 11.738], [-0.136, 4.749, 11.91], [-6.084, 4.929, 12.034], [-3.875, 4.599, 11.996], [-2.096, 5.723, 12.926], [-11.822, 2.935, 12.964], [-8.204, 0.22, 13.032], [-4.99, 2.973, 13.12], [-12.351, 0.647, 13.485], [-5.984, 0.832, 13.476], [-9.866, 1.645, 13.749], [-3.432, 1.473, 13.831], [-4.324, 5.175, 14.236], [-10.594, 5.256, 14.44], [-1.296, 2.227, 14.388], [-7.568, 2.292, 14.397], [-8.366, 4.531, 14.759], [-2.082, 4.479, 14.904], [-12.032, 3.585, 15.236], [-5.796, 3.612, 15.223], [-6.61, 5.897, 15.677], [-0.336, 5.85, 15.76], [-9.786, 2.954, 15.769], [-3.526, 2.876, 15.743], [-10.613, 0.68, 16.358], [-4.345, 0.586, 16.287], [-7.984, 1.616, 16.628], [-1.706, 1.603, 16.664], [-8.822, 5.228, 17.12], [-2.526, 5.216, 17.165], [-5.705, 2.269, 17.2], [-11.989, 2.29, 17.284], [-6.56, 4.576, 17.696], [-0.292, 4.555, 17.788], [-10.178, 3.602, 18.096], [-3.898, 3.576, 18.026], [-11.019, 5.87, 18.666], [-4.745, 5.86, 18.583], [-7.919, 2.919, 18.619], [-1.654, 2.895, 18.692], [-8.752, 0.638, 19.142], [-2.478, 0.616, 19.154], [-6.112, 1.635, 19.511], [-12.384, 1.614, 19.62], [-6.935, 5.247, 19.998], [-0.687, 5.217, 20.09], [-3.858, 2.27, 20.014], [-10.12, 2.27, 20.107], [-4.691, 4.52, 20.555], [-10.965, 4.52, 20.663], [-8.262, 3.577, 20.917], [-2.043, 3.506, 21.047]]}, "structure_relaxed_in_r2scan": {"lattice_angstrom": [[0.0, 5.904, 0.0], [-12.523, 0.0, 0.0], [1.042, -2.515, 38.824]], "species": ["Ni", "Ni", "Ni", "Ni", "Ge", "Ge", "Ge", "Ge", "Ni", "Ni", "Ni", "Ni", "Ge", "Ge", "P", "Ni", "Ge", "Ni", "Ni", "Ni", "P", "In", "In", "P", "In", "In", "In", "P", "In", "P", "P", "P", "P", "In", "P", "In", "In", "In", "In", "P", "In", "P", "P", "In", "In", "In", "P", "P", "P", "In", "In", "In", "P", "P", "P", "In", "In", "In", "P", "P", "P", "In", "In", "In", "P", "P", "P", "In", "In", "In", "P", "P", "P", "In", "In", "In", "P", "P", "P", "P", "In", "In", "In", "P", "P", "In", "P", "P", "P", "In", "In", "In", "P", "In", "In", "P", "Ni", "P", "Ni", "Ni", "Ni", "Ni", "Ge", "Ge", "Ge", "Ge", "Ni", "Ni", "Ni", "Ni", "Ge", "Ge", "Ge", "Ge", "Ni", "Ni", "Ni", "Ni", "Ge", "Ge", "Ge", "Ge", "Ni", "Ni", "Ni", "Ni", "Ge", "Ge", "Ge", "Ge", "Ni", "Ni", "Ni", "Ni", "Ge", "Ge", "Ge", "Ge", "Ni", "Ni", "Ni", "Ni", "Ge", "Ge", "Ge", "Ge"], "cartesian_positions_angstrom": [[-3.884, 2.362, -17.378], [-10.153, 2.448, -17.427], [-0.826, 5.372, -17.098], [-6.991, 5.42, -17.2], [-7.868, 3.145, -16.835], [-1.753, 3.07, -16.686], [-5.144, 4.066, -16.553], [-11.405, 4.098, -16.421], [-6.08, 1.845, -15.974], [-12.345, 1.739, -15.848], [-9.232, 4.834, -15.924], [-2.892, 5.0, -15.466], [-10.088, 1.132, -15.415], [-3.902, 1.297, -15.273], [-0.874, 0.119, -14.897], [-0.61, 3.907, -14.87], [-7.567, 0.377, -14.879], [-5.367, 5.494, -14.805], [-8.485, 2.628, -14.63], [-11.224, 5.327, -14.196], [-9.05, 4.532, -13.675], [-6.174, 2.99, -13.585], [-2.234, 2.485, -13.574], [-3.997, 4.498, -13.473], [-11.223, 2.817, -13.412], [-12.338, 5.692, -11.722], [-8.358, 0.116, -11.587], [-6.203, 1.514, -11.447], [-4.125, 5.935, -11.357], [-10.489, 1.525, -11.357], [-1.935, 1.312, -11.374], [-8.345, 4.495, -9.46], [0.012, 4.434, -9.447], [-6.291, 2.972, -9.367], [-4.154, 4.371, -9.353], [-2.03, 2.927, -9.383], [-10.425, 2.998, -9.309], [0.006, 5.903, -7.335], [-8.335, 5.899, -7.32], [-6.258, 1.476, -7.297], [-4.168, 5.9, -7.304], [-10.422, 1.469, -7.279], [-2.08, 1.466, -7.292], [-10.436, 2.952, -5.218], [-6.262, 2.952, -5.218], [-2.087, 2.952, -5.218], [0.0, 4.428, -5.218], [-8.349, 4.428, -5.218], [-4.174, 4.428, -5.218], [-8.349, 0.0, -3.131], [-4.174, 0.0, -3.131], [0.0, 0.0, -3.131], [-10.436, 1.476, -3.131], [-6.262, 1.476, -3.131], [-2.087, 1.476, -3.131], [-6.262, 2.952, -1.044], [-2.087, 2.952, -1.044], [-10.436, 2.952, -1.044], [-8.349, 4.428, -1.044], [-4.174, 4.428, -1.044], [0.0, 4.428, -1.044], [-4.174, 0.0, 1.044], [0.0, 0.0, 1.044], [-8.349, 0.0, 1.044], [-6.262, 1.476, 1.044], [-2.087, 1.476, 1.044], [-10.436, 1.476, 1.044], [-2.087, 2.952, 3.131], [-10.436, 2.952, 3.131], [-6.262, 2.952, 3.131], [-4.174, 4.428, 3.131], [0.0, 4.428, 3.131], [-8.349, 4.428, 3.131], [0.0, 0.0, 5.218], [-8.349, 0.0, 5.218], [-4.174, 0.0, 5.218], [-2.087, 1.476, 5.218], [-10.436, 1.476, 5.218], [-6.262, 1.476, 5.218], [-8.36, 4.33, 7.182], [-10.519, 2.989, 7.241], [-6.184, 3.003, 7.26], [-2.102, 2.926, 7.366], [-0.045, 4.476, 7.376], [-4.134, 4.495, 7.402], [-8.34, 0.036, 9.086], [-6.256, 1.444, 9.25], [-10.424, 1.484, 9.264], [-2.101, 1.49, 9.53], [0.007, 5.91, 9.541], [-4.214, 5.835, 9.659], [-10.013, 2.948, 11.289], [-8.206, 4.8, 11.33], [-6.865, 2.512, 11.444], [-1.905, 2.725, 11.799], [-0.086, 4.767, 11.897], [-6.085, 4.912, 12.098], [-3.915, 4.559, 11.97], [-2.111, 5.66, 12.898], [-11.815, 2.94, 12.997], [-8.212, 0.207, 13.032], [-4.984, 2.933, 13.121], [-12.388, 0.648, 13.483], [-5.993, 0.831, 13.484], [-9.87, 1.615, 13.728], [-3.429, 1.434, 13.836], [-4.338, 5.147, 14.192], [-10.629, 5.249, 14.437], [-1.315, 2.237, 14.395], [-7.587, 2.294, 14.377], [-8.38, 4.522, 14.747], [-2.106, 4.481, 14.918], [-12.063, 3.578, 15.279], [-5.799, 3.595, 15.214], [-6.637, 5.885, 15.66], [-0.35, 5.855, 15.764], [-9.817, 2.939, 15.713], [-3.526, 2.86, 15.744], [-10.625, 0.66, 16.361], [-4.362, 0.557, 16.276], [-7.993, 1.631, 16.607], [-1.715, 1.603, 16.683], [-8.824, 5.216, 17.111], [-2.537, 5.204, 17.183], [-5.709, 2.258, 17.199], [-11.979, 2.278, 17.315], [-6.56, 4.57, 17.677], [-0.292, 4.554, 17.792], [-10.164, 3.587, 18.084], [-3.91, 3.558, 18.036], [-11.017, 5.86, 18.689], [-4.761, 5.845, 18.568], [-7.903, 2.905, 18.62], [-1.664, 2.892, 18.704], [-8.736, 0.628, 19.122], [-2.493, 0.6, 19.167], [-6.093, 1.634, 19.523], [-12.396, 1.608, 19.644], [-6.934, 5.247, 19.98], [-0.712, 5.214, 20.075], [-3.845, 2.264, 20.026], [-10.11, 2.257, 20.079], [-4.679, 4.54, 20.563], [-10.966, 4.502, 20.682], [-8.242, 3.563, 20.914], [-2.029, 3.478, 21.069]]}}, {"contact_face": "(001)", "contact_strains_percent": [4.8, -3.7], "area_angstrom2": 73.9, "formula": "Ge32In37Ni41P36", "electron_barrier_eV": 0.28, "hole_barrier_eV": 1.06, "interface_energy_J_per_m2": 0.95, "rough_electron_barriers_at_the_semiconductors_upper_and_lower_faces_from_the_field_in_its_middle_eV": [0.35, 0.2], "k_mesh": [4, 4, 1], "largest_force_eV_per_angstrom": 0.091, "relaxation_settled": true, "thickest_mixed_layer_angstrom": 1.5, "contact_atoms": 73, "contact_atoms_over_3.6_angstrom_from_the_semiconductors": 40, "structure_from_the_learned_potential": {"lattice_angstrom": [[4.174, 5.904, 0.0], [-8.349, 5.904, 0.0], [2.43, 1.313, 38.223]], "species": ["Ni", "Ni", "Ni", "Ni", "Ge", "Ge", "Ge", "Ge", "Ge", "Ge", "Ge", "Ge", "Ni", "Ni", "Ni", "Ni", "Ni", "Ni", "Ni", "Ni", "P", "P", "In", "In", "P", "In", "Ni", "In", "In", "P", "P", "In", "P", "In", "P", "In", "In", "In", "P", "P", "In", "In", "In", "P", "P", "P", "In", "In", "In", "P", "P", "P", "In", "In", "In", "P", "P", "P", "In", "In", "In", "P", "P", "P", "In", "In", "In", "P", "P", "P", "In", "In", "In", "P", "P", "P", "In", "P", "In", "P", "In", "P", "P", "In", "P", "In", "P", "In", "In", "P", "In", "In", "P", "P", "Ni", "Ni", "Ni", "Ni", "Ni", "Ni", "Ni", "Ni", "Ge", "Ge", "Ge", "Ge", "Ge", "Ge", "Ge", "Ge", "Ni", "Ni", "Ni", "Ni", "Ni", "Ni", "Ni", "Ni", "Ge", "Ge", "Ge", "Ge", "Ge", "Ge", "Ge", "Ge", "Ni", "Ni", "Ni", "Ni", "Ni", "Ni", "Ni", "Ni", "Ge", "Ge", "Ge", "Ge", "Ge", "Ge", "Ge", "Ge", "Ni", "Ni", "Ni", "Ni"], "cartesian_positions_angstrom": [[1.708, 4.65, -16.192], [-4.52, 4.644, -16.04], [-2.422, 7.558, -16.041], [-0.337, 1.682, -15.998], [-2.591, 9.892, -15.383], [-4.684, 6.989, -15.346], [1.663, 6.878, -15.258], [-0.402, 3.949, -15.229], [-1.051, 6.625, -14.339], [-7.375, 6.622, -14.262], [2.727, 3.982, -14.222], [-3.408, 3.845, -14.1], [-1.465, 8.865, -13.6], [-3.29, 6.283, -13.575], [2.957, 6.346, -13.251], [0.49, 2.834, -13.197], [-3.516, 10.39, -13.226], [0.741, 7.573, -13.154], [-5.425, 7.716, -13.168], [-1.371, 4.59, -13.13], [-3.359, 8.299, -12.604], [-1.584, 2.494, -12.261], [-5.206, 5.179, -12.107], [0.991, 5.137, -11.914], [-6.686, 8.022, -11.424], [-1.63, 6.625, -11.371], [-4.754, 9.134, -11.178], [-8.199, 5.925, -11.123], [-1.966, 3.122, -9.704], [-4.201, 4.474, -9.657], [0.103, 4.665, -9.39], [-1.921, 8.652, -9.356], [-4.055, 10.154, -9.212], [1.987, 3.061, -9.013], [-2.075, 1.63, -7.463], [-4.16, 5.776, -7.414], [0.054, 5.996, -7.248], [4.088, 5.956, -7.252], [-6.249, 7.254, -7.218], [-2.11, 7.308, -7.217], [-2.087, 8.855, -5.218], [-6.262, 8.855, -5.218], [-2.087, 2.952, -5.218], [-4.174, 4.428, -5.218], [-4.174, 10.331, -5.218], [0.0, 4.428, -5.218], [-4.174, 5.904, -3.131], [-4.174, 11.807, -3.131], [0.0, 5.904, -3.131], [-2.087, 7.38, -3.131], [-6.262, 7.38, -3.131], [2.087, 7.38, -3.131], [-2.087, 8.855, -1.044], [-6.262, 8.855, -1.044], [-2.087, 2.952, -1.044], [-4.174, 4.428, -1.044], [-4.174, 10.331, -1.044], [0.0, 4.428, -1.044], [-4.174, 5.904, 1.044], [-8.349, 5.904, 1.044], [0.0, 5.904, 1.044], [-2.087, 7.38, 1.044], [-6.262, 7.38, 1.044], [2.087, 7.38, 1.044], [-2.087, 8.855, 3.131], [-6.262, 8.855, 3.131], [-2.087, 2.952, 3.131], [-4.174, 4.428, 3.131], [-4.174, 10.331, 3.131], [0.0, 4.428, 3.131], [-4.174, 5.904, 5.218], [-8.349, 5.904, 5.218], [0.0, 5.904, 5.218], [-2.087, 7.38, 5.218], [-6.262, 7.38, 5.218], [2.087, 7.38, 5.218], [-2.129, 8.984, 7.154], [-4.141, 4.367, 7.226], [-6.217, 8.932, 7.295], [-0.046, 4.338, 7.322], [-2.104, 2.81, 7.412], [-4.162, 10.471, 7.427], [-2.058, 7.284, 8.992], [-4.222, 6.021, 9.12], [-6.173, 7.61, 9.468], [-0.11, 5.664, 9.505], [2.017, 7.183, 9.537], [-8.184, 5.984, 9.662], [-1.852, 8.638, 11.026], [-4.326, 4.649, 11.221], [-2.852, 2.151, 11.866], [-5.319, 8.12, 11.932], [-0.877, 5.177, 12.028], [-3.223, 11.0, 12.064], [-2.931, 4.598, 12.882], [-1.134, 7.157, 13.037], [-5.373, 5.581, 12.977], [-7.453, 7.083, 13.126], [-5.096, 10.58, 13.102], [-0.811, 3.272, 13.223], [-3.087, 9.006, 13.209], [0.877, 5.674, 13.295], [-1.259, 0.943, 13.903], [-3.28, 6.685, 13.926], [1.363, 3.461, 13.973], [-0.789, 9.329, 14.052], [-2.202, 3.81, 15.069], [-6.206, 6.667, 15.059], [-0.112, 6.768, 15.158], [-4.314, 9.718, 15.149], [-6.264, 4.413, 15.813], [0.025, 4.45, 15.793], [-4.137, 7.479, 15.937], [-2.127, 1.525, 15.97], [-6.273, 8.818, 16.249], [-2.114, 5.941, 16.194], [-8.326, 6.011, 16.079], [-4.138, 3.018, 16.303], [-0.153, 2.369, 16.982], [-4.332, 5.322, 16.989], [1.992, 5.258, 16.957], [-2.183, 8.245, 17.018], [-0.847, 5.074, 18.009], [-5.014, 8.029, 18.102], [-2.938, 2.135, 18.13], [-7.159, 5.107, 18.001], [-3.074, 4.437, 18.792], [-7.229, 7.424, 18.768], [-0.972, 7.38, 18.826], [-5.186, 10.308, 18.82], [-0.977, 2.98, 19.224], [-5.176, 5.9, 19.219], [1.102, 5.899, 19.197], [-3.064, 8.884, 19.225], [1.218, 3.612, 20.009], [-2.922, 6.538, 19.936], [-0.844, 0.654, 19.856], [-5.009, 3.593, 19.969], [-2.219, 3.838, 21.038], [-6.417, 6.818, 21.0], [-0.125, 6.748, 21.039], [-4.333, 9.727, 21.024], [-0.007, 4.465, 21.865], [-4.176, 7.42, 21.703], [-2.056, 1.494, 21.689], [-6.289, 4.505, 21.716]]}, "structure_relaxed_in_r2scan": {"lattice_angstrom": [[4.174, 5.904, 0.0], [-8.349, 5.904, 0.0], [2.431, 1.289, 38.156]], "species": ["Ni", "Ni", "Ni", "Ni", "Ge", "Ge", "Ge", "Ge", "Ge", "Ge", "Ge", "Ge", "Ni", "Ni", "Ni", "Ni", "Ni", "Ni", "Ni", "Ni", "P", "P", "In", "In", "P", "In", "Ni", "In", "In", "P", "P", "In", "P", "In", "P", "In", "In", "In", "P", "P", "In", "In", "In", "P", "P", "P", "In", "In", "In", "P", "P", "P", "In", "In", "In", "P", "P", "P", "In", "In", "In", "P", "P", "P", "In", "In", "In", "P", "P", "P", "In", "In", "In", "P", "P", "P", "In", "P", "In", "P", "In", "P", "P", "In", "P", "In", "P", "In", "In", "P", "In", "In", "P", "P", "Ni", "Ni", "Ni", "Ni", "Ni", "Ni", "Ni", "Ni", "Ge", "Ge", "Ge", "Ge", "Ge", "Ge", "Ge", "Ge", "Ni", "Ni", "Ni", "Ni", "Ni", "Ni", "Ni", "Ni", "Ge", "Ge", "Ge", "Ge", "Ge", "Ge", "Ge", "Ge", "Ni", "Ni", "Ni", "Ni", "Ni", "Ni", "Ni", "Ni", "Ge", "Ge", "Ge", "Ge", "Ge", "Ge", "Ge", "Ge", "Ni", "Ni", "Ni", "Ni"], "cartesian_positions_angstrom": [[1.719, 4.698, -16.166], [-4.52, 4.672, -15.966], [-2.409, 7.596, -15.988], [-0.35, 1.699, -15.946], [-2.636, 9.953, -15.406], [-4.714, 7.055, -15.368], [1.618, 6.939, -15.268], [-0.402, 3.978, -15.204], [-1.03, 6.63, -14.334], [-7.362, 6.629, -14.262], [2.746, 3.98, -14.259], [-3.383, 3.85, -14.103], [-1.47, 8.92, -13.662], [-3.319, 6.281, -13.654], [2.954, 6.391, -13.276], [0.463, 2.795, -13.13], [-3.541, 10.387, -13.217], [0.739, 7.607, -13.147], [-5.426, 7.763, -13.171], [-1.369, 4.605, -13.114], [-3.333, 8.283, -12.633], [-1.593, 2.515, -12.235], [-5.217, 5.213, -12.144], [0.986, 5.145, -11.971], [-6.662, 7.912, -11.396], [-1.745, 6.524, -11.354], [-4.729, 9.052, -11.141], [-8.262, 5.896, -11.123], [-1.968, 3.124, -9.698], [-4.207, 4.488, -9.683], [0.115, 4.663, -9.415], [-1.895, 8.622, -9.382], [-4.051, 10.119, -9.2], [1.987, 3.059, -9.001], [-2.071, 1.632, -7.458], [-4.163, 5.776, -7.425], [0.057, 5.988, -7.26], [4.086, 5.945, -7.259], [-6.252, 7.251, -7.207], [-2.109, 7.308, -7.217], [-2.087, 8.855, -5.218], [-6.262, 8.855, -5.218], [-2.087, 2.952, -5.218], [-4.174, 4.428, -5.218], [-4.174, 10.331, -5.218], [0.0, 4.428, -5.218], [-4.174, 5.904, -3.131], [-4.174, 11.807, -3.131], [0.0, 5.904, -3.131], [-2.087, 7.38, -3.131], [-6.262, 7.38, -3.131], [2.087, 7.38, -3.131], [-2.087, 8.855, -1.044], [-6.262, 8.855, -1.044], [-2.087, 2.952, -1.044], [-4.174, 4.428, -1.044], [-4.174, 10.331, -1.044], [0.0, 4.428, -1.044], [-4.174, 5.904, 1.044], [-8.349, 5.904, 1.044], [0.0, 5.904, 1.044], [-2.087, 7.38, 1.044], [-6.262, 7.38, 1.044], [2.087, 7.38, 1.044], [-2.087, 8.855, 3.131], [-6.262, 8.855, 3.131], [-2.087, 2.952, 3.131], [-4.174, 4.428, 3.131], [-4.174, 10.331, 3.131], [0.0, 4.428, 3.131], [-4.174, 5.904, 5.218], [-8.349, 5.904, 5.218], [0.0, 5.904, 5.218], [-2.087, 7.38, 5.218], [-6.262, 7.38, 5.218], [2.087, 7.38, 5.218], [-2.132, 8.978, 7.165], [-4.149, 4.372, 7.226], [-6.218, 8.931, 7.304], [-0.052, 4.337, 7.314], [-2.113, 2.8, 7.426], [-4.162, 10.478, 7.422], [-2.08, 7.266, 8.992], [-4.269, 6.03, 9.121], [-6.194, 7.647, 9.51], [-0.121, 5.651, 9.513], [2.004, 7.174, 9.556], [-8.185, 5.994, 9.673], [-1.859, 8.601, 11.042], [-4.365, 4.64, 11.207], [-2.851, 2.159, 11.896], [-5.276, 8.072, 11.991], [-0.88, 5.175, 12.062], [-3.256, 11.018, 12.089], [-2.96, 4.609, 12.866], [-1.125, 7.159, 13.034], [-5.409, 5.537, 12.981], [-7.441, 7.096, 13.145], [-5.111, 10.57, 13.133], [-0.826, 3.299, 13.278], [-3.09, 9.018, 13.225], [0.86, 5.661, 13.364], [-1.259, 0.951, 13.88], [-3.263, 6.674, 13.948], [1.365, 3.44, 14.014], [-0.744, 9.311, 14.08], [-2.247, 3.872, 15.088], [-6.215, 6.686, 15.09], [-0.165, 6.789, 15.2], [-4.322, 9.746, 15.189], [-6.25, 4.419, 15.765], [0.016, 4.456, 15.775], [-4.128, 7.49, 15.902], [-2.135, 1.524, 15.921], [-6.251, 8.838, 16.316], [-2.109, 5.945, 16.328], [-8.292, 5.998, 16.201], [-4.134, 3.015, 16.38], [-0.195, 2.406, 16.964], [-4.364, 5.347, 16.981], [1.931, 5.306, 16.955], [-2.223, 8.293, 17.031], [-0.773, 5.04, 18.03], [-4.944, 8.006, 18.112], [-2.875, 2.098, 18.134], [-7.088, 5.064, 18.024], [-3.051, 4.451, 18.706], [-7.216, 7.428, 18.66], [-0.955, 7.387, 18.741], [-5.179, 10.316, 18.709], [-0.97, 2.973, 19.278], [-5.165, 5.904, 19.243], [1.114, 5.902, 19.279], [-3.053, 8.896, 19.289], [1.275, 3.577, 19.955], [-2.858, 6.513, 19.89], [-0.786, 0.629, 19.794], [-4.933, 3.566, 19.916], [-2.245, 3.87, 21.015], [-6.443, 6.852, 20.951], [-0.167, 6.784, 21.023], [-4.394, 9.767, 20.986], [0.015, 4.462, 21.742], [-4.166, 7.432, 21.587], [-2.053, 1.483, 21.596], [-6.286, 4.499, 21.56]]}}], "notes_on_the_results": {"notes": ["the search could add or remove atoms at the chemical potentials given, as if from a reservoir, and the interface energy includes what that gained; had the two crystals been their only source, with pure elements left over, the same cells would give 1.10 J/m², or less if those elements reacted in turn"]}, "run_times": ["structure search with the learned potential PET-MAD, 4 runs (146 to 223 atoms): 1,133 to 1,653 s each on 16 vCPUs (AMD EPYC).", "r²SCAN relaxation in our DFT code (223 atoms): 232 s on 60 vCPUs (AMD EPYC).", "r²SCAN single point in our DFT code (223 atoms): 596 s on 60 vCPUs (AMD EPYC).", "r²SCAN relaxation in our DFT code, 2 runs (146 atoms): 206 to 215 s each on 16 vCPUs (AMD EPYC).", "r²SCAN single point in our DFT code, 2 runs (146 atoms): 142 to 344 s each on 16 vCPUs (AMD EPYC)."]}